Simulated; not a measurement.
{"material": "amorphous Al₇₇Si₂₃ oxide", "family": "silicate glasses and oxynitrides", "design": {"base": "Al", "second": "Si", "second_percent": 23, "third": null, "third_percent": 0, "fourth": null, "fourth_percent": 0, "nitrogen": 0}, "nominal_atomic_percent": {"Al": 29.45, "O": 61.76, "Si": 8.8}, "method": "One cell of this glass, which learned potentials quenched from the melt and DFT then relaxed. One cell's values scatter about the glass's. Springs kept the hot anions from pairing. So fast a quench leaves more disorder than a real glass has, and the composition may really crystallise or unmix. VASP then calculated the cells in r²SCAN+rVV10 at one k-point, without spin. A learned potential proposes how the ions follow a strain or a field, and directions in which it slides are pinned. That can leave one cell's modulus a fifth too high. The moduli are Voigt's averages, an upper bound. Neighbours are counted within 1.32 times the cation's usual distance to its three nearest anions, and their means are over the cations. The mean bond length averages each kind of bond's median. The formation energy is from the elements' crystals and molecules, with no correction. The electrons' responses are plain r²SCAN's. The spectrum is of independent electrons on a finer mesh, with the empty bands raised by HSE06's shift. Tauc's line is fitted where α is 30,000 to 200,000 per cm, and no gap is given where it ends well below the cells' lowest transitions. The index is at 633 nm, from ε∞ in a finite field, with that spectrum's dispersion.", "check_against_measurements": {"summary": "Against measurements on dense films and bulk glasses of oxides and oxynitrides, this method's mean error, and its root-mean-square error in a change, were: density 1% low and 5% (45 cases); Young's modulus 18% low and 21% (29 cases); index 1% high and 3% (34 cases); dielectric constant κ 3% low and 37% (76 cases); Tauc gap 13% low and 23% (31 cases, and 1 with no value). Over amorphous materials of all sorts, they were 1% high and 2% for 50 bond lengths, and 1% high and 13% for 53 coordination numbers. No formation energy or thermal conductivity was compared.", "properties": {"density": {"bar": "met", "least_change_taken_as_resolved": "12%"}, "Young's modulus": {"bar": "missed, with an error in a change of 21% (23% among films), against a bar of 11% and 64% for predicting no change", "least_change_taken_as_resolved": "26%"}, "refractive index": {"bar": "missed, with an error in a change of 4.1% among films, against a bar of 3.5% and 19% for predicting no change", "least_change_taken_as_resolved": "7%"}, "dielectric constant κ": {"bar": "missed, with an error in a change of 37% (45% among films), against a bar of 15% and 90% for predicting no change", "least_change_taken_as_resolved": "45%"}, "Tauc gap": {"bar": "missed, with an error in a change of 23%, against a bar of 9% and 39% for predicting no change", "least_change_taken_as_resolved": "26%"}, "mean bond length": {"bar": "missed, with an error in a change of 2.7% among films, against a bar of 2% and 22% for predicting no change", "least_change_taken_as_resolved": "4%"}, "mean coordination number": {"bar": "missed, with an error in a change of 13% (15% among films), against a bar of 10% and 69% for predicting no change", "least_change_taken_as_resolved": "17%"}}}, "atoms_in_the_cell": {"Al": 30, "O": 63, "Si": 9}, "density_g_per_cm3": 2.954, "youngs_modulus_gpa": 112.66, "mean_coordination": 4.462, "mean_bond_length_angstrom": 1.774, "formation_energy_ev_per_atom": -3.124, "static_dielectric_constant": 8.173, "refractive_index": 1.627, "tauc_gap_ev": 5.851, "bulk_modulus_gpa": 90.408, "shear_modulus_gpa": 43.588, "electronic_dielectric_constant": 2.611, "hse06_gap_between_levels_at_gamma_ev": 5.715, "failures": [], "structure_from_the_learned_potential": {"cubic_cell_side_angstrom": 10.53, "positions_angstrom": {"Al": [[2.538, 5.137, 2.464], [9.81, 9.806, 7.903], [6.541, 2.739, 7.344], [3.317, 1.19, 8.135], [8.273, 6.241, 0.071], [3.719, 3.204, 10.46], [2.258, 8.954, 9.338], [5.953, 7.762, 5.084], [4.366, 8.553, 7.131], [10.31, 7.163, 8.473], [9.834, 0.256, 4.797], [5.151, 3.232, 2.012], [4.804, 0.43, 0.212], [7.639, 6.151, 7.446], [5.631, 7.209, 9.468], [4.947, 5.47, 6.893], [8.935, 8.085, 5.749], [0.65, 6.865, 0.914], [8.272, 0.454, 0.129], [3.593, 8.256, 1.117], [5.238, 0.488, 6.238], [10.336, 0.562, 2.035], [6.788, 10.047, 8.639], [1.989, 9.733, 3.113], [1.256, 4.005, 10.471], [4.653, 0.251, 3.129], [2.887, 5.835, 8.364], [7.492, 4.572, 2.454], [8.749, 7.07, 2.983], [3.458, 3.312, 5.983]], "O": [[6.439, 0.023, 10.295], [6.237, 10.039, 2.805], [1.926, 8.264, 4.061], [3.6, 6.569, 2.152], [8.255, 8.58, 3.882], [8.711, 10.186, 1.706], [6.605, 3.053, 3.094], [0.227, 10.114, 3.472], [4.673, 2.269, 6.992], [4.734, 7.036, 6.154], [1.924, 2.394, 0.22], [0.578, 8.758, 8.664], [7.206, 2.666, 5.722], [9.213, 5.514, 7.802], [5.758, 8.611, 8.366], [2.776, 4.479, 9.637], [7.247, 6.552, 9.218], [5.803, 5.092, 2.146], [2.23, 2.191, 7.153], [2.69, 0.697, 3.813], [7.881, 7.104, 1.477], [10.18, 1.013, 0.215], [0.525, 1.485, 5.281], [7.924, 4.532, 0.629], [8.506, 10.097, 9.092], [2.396, 3.151, 4.575], [6.513, 4.79, 7.114], [10.46, 3.845, 9.423], [7.395, 7.158, 5.944], [3.825, 9.498, 10.35], [2.006, 7.833, 0.313], [3.5, 3.803, 1.756], [7.8, 2.034, 0.723], [8.361, 0.673, 4.01], [8.475, 5.433, 3.496], [0.542, 2.071, 2.766], [5.244, 7.422, 0.684], [5.799, 7.332, 3.439], [6.55, 0.734, 7.416], [1.464, 10.452, 1.348], [10.402, 0.978, 7.753], [1.98, 0.288, 9.237], [10.191, 7.11, 5.02], [3.676, 9.386, 2.473], [7.353, 3.028, 8.846], [3.03, 7.811, 8.174], [4.158, 1.681, 9.605], [9.517, 9.736, 6.105], [1.231, 5.21, 1.202], [5.411, 9.336, 5.656], [4.909, 3.884, 4.958], [1.05, 5.865, 8.116], [9.04, 7.948, 7.58], [9.944, 6.719, 10.194], [3.318, 4.804, 6.919], [0.101, 3.543, 6.804], [4.675, 5.996, 8.668], [5.568, 3.425, 0.254], [3.837, 10.311, 7.24], [1.638, 5.653, 3.843], [4.678, 1.416, 1.742], [10.528, 7.286, 2.503], [5.245, 1.292, 4.568]], "Si": [[0.893, 7.058, 3.987], [7.783, 10.004, 3.095], [5.256, 6.597, 2.162], [1.27, 0.907, 0.037], [1.596, 1.925, 3.976], [10.477, 4.577, 8.008], [7.185, 3.216, 10.398], [0.633, 2.019, 6.864], [6.065, 2.774, 4.641]]}}, "structure_relaxed_by_dft": {"cubic_cell_side_angstrom": 10.518, "positions_angstrom": {"Al": [[2.531, 5.122, 2.474], [9.799, 9.792, 7.895], [6.533, 2.736, 7.338], [3.316, 1.19, 8.119], [8.26, 6.239, 0.072], [3.713, 3.196, 10.451], [2.253, 8.942, 9.322], [5.947, 7.75, 5.075], [4.357, 8.542, 7.118], [10.291, 7.153, 8.464], [9.817, 0.259, 4.791], [5.145, 3.228, 2.013], [4.794, 0.429, 0.21], [7.628, 6.14, 7.441], [5.625, 7.202, 9.459], [4.937, 5.462, 6.889], [8.919, 8.078, 5.751], [0.647, 6.857, 0.917], [8.27, 0.457, 0.128], [3.584, 8.246, 1.113], [5.237, 0.485, 6.226], [10.322, 0.563, 2.033], [6.785, 10.033, 8.628], [1.986, 9.719, 3.104], [1.25, 3.996, 10.468], [4.638, 0.254, 3.125], [2.88, 5.833, 8.362], [7.491, 4.566, 2.461], [8.738, 7.07, 2.974], [3.457, 3.311, 5.974]], "O": [[6.432, 0.034, 10.281], [6.222, 10.033, 2.796], [1.931, 8.259, 4.064], [3.588, 6.557, 2.146], [8.242, 8.571, 3.886], [8.702, 10.168, 1.701], [6.607, 3.044, 3.087], [0.227, 10.106, 3.472], [4.67, 2.268, 6.984], [4.731, 7.025, 6.146], [1.926, 2.388, 0.221], [0.573, 8.749, 8.658], [7.207, 2.663, 5.719], [9.205, 5.515, 7.801], [5.751, 8.601, 8.355], [2.768, 4.478, 9.631], [7.236, 6.538, 9.208], [5.799, 5.076, 2.149], [2.23, 2.193, 7.141], [2.694, 0.698, 3.804], [7.867, 7.114, 1.472], [10.167, 1.008, 0.212], [0.531, 1.478, 5.272], [7.911, 4.538, 0.63], [8.5, 10.089, 9.084], [2.401, 3.153, 4.566], [6.501, 4.777, 7.113], [10.452, 3.829, 9.405], [7.385, 7.14, 5.938], [3.82, 9.483, 10.333], [2.001, 7.819, 0.312], [3.493, 3.799, 1.754], [7.805, 2.036, 0.73], [8.348, 0.681, 3.998], [8.49, 5.432, 3.484], [0.543, 2.073, 2.755], [5.235, 7.41, 0.681], [5.792, 7.318, 3.435], [6.545, 0.732, 7.408], [1.463, 10.429, 1.345], [10.396, 0.974, 7.744], [1.984, 0.283, 9.218], [10.187, 7.112, 5.041], [3.672, 9.376, 2.467], [7.358, 3.025, 8.833], [3.021, 7.801, 8.156], [4.152, 1.678, 9.592], [9.492, 9.734, 6.101], [1.22, 5.203, 1.211], [5.416, 9.325, 5.644], [4.91, 3.884, 4.946], [1.05, 5.861, 8.11], [9.016, 7.945, 7.58], [9.929, 6.711, 10.188], [3.31, 4.798, 6.915], [0.09, 3.54, 6.782], [4.669, 5.991, 8.658], [5.563, 3.419, 0.252], [3.835, 10.3, 7.221], [1.635, 5.643, 3.853], [4.67, 1.419, 1.737], [10.517, 7.285, 2.509], [5.239, 1.29, 4.563]], "Si": [[0.892, 7.052, 3.997], [7.768, 9.992, 3.088], [5.248, 6.583, 2.158], [1.272, 0.899, 0.031], [1.597, 1.928, 3.967], [10.466, 4.571, 7.992], [7.182, 3.213, 10.386], [0.633, 2.018, 6.851], [6.067, 2.77, 4.634]]}}, "run_times": ["melt and quench on the learned potential PET-MAD-S 1.6 (with VASP's single points, to correct its pressure), 3 runs (102 atoms): 2,771 to 3,004 s each on 4 vCPUs (Intel Xeon).", "r²SCAN+rVV10 relaxation in VASP, 6 runs (102 atoms): 172 to 324 s each on 16 vCPUs (AMD EPYC, Intel Xeon).", "r²SCAN response to a field in VASP, 4 runs (102 atoms): 372 to 565 s each on 16 vCPUs (AMD EPYC, Intel Xeon).", "r²SCAN+rVV10 force constants in VASP, 4 runs (102 atoms): 400 to 535 s each on 16 vCPUs (AMD EPYC, Intel Xeon).", "r²SCAN+rVV10 elastic constants in VASP, 6 runs (102 atoms): 483 to 1,765 s each on 16 vCPUs (AMD EPYC, Intel Xeon).", "HSE06 levels in VASP, 4 runs (102 atoms): 85 to 141 s each on 16 vCPUs (AMD EPYC, Intel Xeon).", "r²SCAN optical spectrum in VASP, 4 runs (102 atoms): 399 to 533 s each on 16 vCPUs (AMD EPYC, Intel Xeon).", "melt and quench on the learned potential PET-MAD-S 1.6, 3 runs (102 atoms): 2,827 to 3,025 s each on 4 vCPUs (Intel Xeon)."]}